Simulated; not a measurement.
{"formula": "RbMnF4·H2O", "space_group": "C2/c", "property": "effective masses", "method": {"name": "r²SCAN+U without spin–orbit coupling or phonons, as the bare bands' conductivity masses, averaged over each edge's carriers at 300 K", "program": "The DFT code and BoltzTraP2 26.3.1"}, "notes": ["A carrier's mass is the harmonic mean over directions.", "The distance to the next band is the least at one k-point, among the states within 0.1 eV of the edge.", "A density-of-states mass is that of one band with both spins which would hold as many carriers.", "The moments are held in their order, which a real crystal may have lost at 300 K. Another order, even of nearly the same energy, can halve or double a heavy mass.", "Values are capped at 50 mₑ. A heavier mass is only rough, and the interpolation's noise can make it far too light.", "These masses can depend strongly on the U, and with the same U two codes differed by a quarter in one of our tests. Real carriers in such a crystal may hop as small polarons, which are left out.", "Coordinates of k are in the reciprocal axes of the conventional cell.", "The remaining notes are on the crystal's structure and ground state.", "In our tests on five chlorides and bromides, the gap in r²SCAN with a U was up to 1.5 eV too narrow. We have tested no fluoride, whose gap may be several eV too narrow.", "r²SCAN+U can choose the wrong magnetic order, or give one to a crystal that really has none."], "caution": "Some of these results are doubtful; see the notes after them.", "structure": {"cell": {"a": 13.771, "b": 6.502, "c": 10.484, "beta": 103.27}, "sites": [["Rb", "8f", 0.0787, 0.2409, 0.4355], ["Mn", "4c", 0.25, 0.25, 0], ["Mn", "4e", 0, 0.7459, 0.25], ["O", "8f", 0.2365, 0.3232, 0.198], ["H", "8f", 0.1819, 0.4174, 0.2008], ["H", "8f", 0.2039, 0.1127, 0.7486], ["F", "8f", 0.0701, 0.4578, 0.6853], ["F", "8f", 0.073, 0.0518, 0.6899], ["F", "8f", 0.1046, 0.2457, 0.9383], ["F", "8f", 0.2503, 0.0216, 0.5381]], "relaxed_in": "r²SCAN+U (U = 1.7 eV on Mn)", "starting_structure": "a calculated one from the Materials Project"}, "values": {"electron_mass_mₑ": 14, "electron_masses_by_direction_mₑ": {"along b": 8.8, "at 15° from [101]": 15, "along [10−1]": 36}, "electron_density_of_states_mass_mₑ": 6.5, "effective_density_of_conduction_states_at_300_K_per_cm3": 4.2e+20, "conduction_bottom_at": "zone-boundary point k = (1, 0, 0)", "distance_to_the_next_conduction_band_of_its_spin_eV": 0.0, "distance_to_the_conduction_bottom_of_the_other_spin_eV": 0.04, "hole_mass_mₑ": 27, "hole_masses_by_direction_mₑ": {"at 2° from [101]": 14, "at 13° from [10−1]": 32, "along b": "over 50"}, "hole_density_of_states_mass_mₑ": 14, "effective_density_of_valence_states_at_300_K_per_cm3": 1.3e+21, "valence_top_at": "zone-boundary point k = (0.5, 0.5, −0.5)", "distance_to_the_next_valence_band_of_its_spin_eV": 0.0, "distance_to_the_valence_top_of_the_other_spin_eV": 0.39}, "ground_state": {"method": "r²SCAN+U", "program": "dft", "energy_above_hull_meV_per_atom": 0, "magnetic_order": "ferrimagnetic"}, "notes_on_the_results": {"notes": ["Holes, whose edge lies at the zone-boundary point k = (0.5, 0.5, −0.5): 14.3 mₑ at 2° from [101], 31.9 at 13° from [10−1] and 110 along b, with a harmonic mean of 27.2. Their density-of-states mass, that of one band with both spins which would hold as many carriers as all their valleys do, is 14.1 mₑ. At the edge's own wavevector, the next band of its spin lies 0.07 eV lower. Among the states within 0.1 eV of the edge, that vertical distance falls to zero. The other spin's edge lies about 0.39 eV lower.", "HSE06 puts the valence top at zone-boundary point k = (1, 0, 0), so the holes' masses may differ from these.", "The gap of these bands, 2.12 eV, is well under HSE06's, 3.80, but HSE06 can overstate the gaps of such compounds, so either may be the nearer.", "A check of the slopes at some points suggests that the interpolation makes the holes about 9% too heavy.", "The remaining notes are on the crystal's structure and ground state.", "Its opposed Mn moments are equal, as in an antiferromagnet, and it counts as ferrimagnetic only because no symmetry relates their sites."], "on_the_method": {"known_error": "We have no test on magnets or on bands as narrow as its electrons' and holes', whose masses depend strongly on the functional and the U, and whose real carriers often hop as small polarons."}}, "run_times": {"this_property": ["r²SCAN+U single point with band energies, 6 runs (36 atoms, 108 k-points, spin-polarised): from 32 s (bands at 1 k-point) to 2.5 min (bands at 320 k-points) on 16 vCPUs (AMD EPYC), summing to 8.0 min.", "BoltzTraP2, band interpolation and Boltzmann transport (36 atoms, 7 bands, 296 irreducible k-points): 4 s on 4 vCPUs (Intel Xeon).", "Together these used 2.1 vCPU-hours."]}}